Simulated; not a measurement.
{"formula": "TaNb2B6", "space_group": "P6/mmm", "property": "surface energy and work function", "of": {"face": "(0 0 0 1)", "terminations": ["2 B, with Ta at 1.64 Å beneath it as cut", "Nb, with 2 B at 1.67 Å and Nb at 3.35 Å beneath it as cut"]}, "method": {"name": "r²SCAN on a slab", "program": "dft", "known_error": "In our r²SCAN tests, work functions were 0.2 eV too low on average and up to 0.7 (37 faces of 16 crystals), and five elements' mean surface energies within 21% of measurement; compounds' are untested."}, "notes": ["The surface stress is rough: in our test on one face of a metal, it went from 0.8 to 1.9 N/m with the mesh and the thickness.", "The cut breaks 72.2 Nb–B (2.44 Å) and 12.0 Ta–Nb (3.31 Å) bonds per nm², for the two new faces together.", "The slab's two sides differ, so its energy and stress are their means, and any pair of numbers is in the order of the terminations.", "The slab is bare and stoichiometric. A learned potential (PET-OMat) chose its cut and starting positions, from which r²SCAN relaxed it, with its middle held. A reconstruction may have been missed, and no other thickness was tried.", "The values leave out spin–orbit coupling."], "values": {"mean_surface_energy_J_per_m2": 2.82, "work_function_eV": [6.25, 4.5], "mean_tensile_surface_stress_averaged_over_directions_N_per_m": 1.5, "outer_atoms_move_out_from_slab_middle_A": [{"B": -0.03}, {"Nb": -0.17}]}, "structure": {"cell": {"a": 3.097, "c": 9.962}, "sites": [["Ta", "1a", 0, 0, 0], ["Nb", "2e", 0, 0, 0.332], ["B", "2d", "1/3", "2/3", 0.5], ["B", "4h", "1/3", "2/3", 0.1649]], "relaxed_in": "r²SCAN", "starting_structure": "a calculated one, made by putting other elements into a structure from the Materials Project or the Crystallography Open Database and relaxing it with the learned potential PET-OMat", "slab": {"atoms": 18, "thickness_A": 19.9, "surface_cell": {"a": 3.1, "b": 3.1, "gamma": 120.0}}}, "ground_state": {"method": "r²SCAN", "program": "dft", "energy_above_hull_meV_per_atom": 24, "magnetic_order": "none"}, "run_times": {"this_property": ["The learned potential PET-OMat, first guess at the structure, which DFT may not use (9 atoms): 9 s on 4 vCPUs (AMD EPYC).", "The learned potential PET-OMat, screening and relaxations of candidate slabs, 3 runs (at most 112 atoms): from 32 s (1 face) to 2.2 min (13 faces) on 16 vCPUs (AMD EPYC), summing to 3.8 min.", "r²SCAN relaxation in a fixed cell (45 atoms, 36 k-points, cell with vacuum, 5 steps): 4 s on one H100 GPU.", "r²SCAN relaxation in a fixed cell, 3 runs (cell with vacuum): from 11 s (18 atoms, 144 k-points, 5 steps) to 52 s (72 atoms, 24 k-points, 7 steps) on 16 vCPUs, summing to 1.7 min.", "r²SCAN single point, 5 runs: from 34 s (9 atoms, 2,880 k-points) to 82 s (36 atoms, 108 k-points, cell with vacuum) on 16 vCPUs (Intel Xeon), summing to 5.0 min.", "r²SCAN single point, 3 runs: from 18 s (9 atoms, 2,268 k-points) to 73 s (9 atoms, 2,700 k-points) on 4 vCPUs (Intel Xeon), summing to 2.2 min.", "Together these used 2.9 vCPU-hours and 4 s of an H100.", "These runs were for 4 cuts of its faces together."]}}